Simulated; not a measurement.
{"formula": "Mo2FeB2", "space_group": "P4/mbm", "property": "surface energy and work function", "of": {"face": "(1 0 0)", "termination": "half a plane of Fe, with B at 0.64 Å beneath it as cut"}, "method": {"name": "r²SCAN on a slab", "program": "dft", "known_error": "In our r²SCAN tests on four faces of Fe and Ni, work functions were 0.25 to 1.0 eV too low, and Fe's mean surface energy matched measurement; other magnets' are untested."}, "notes": ["The slab was started in the crystal's magnetic order, and no other was tried at the face.", "The surface stress is rough: in our test on one face of a metal, it went from 0.8 to 1.9 N/m with the mesh and the thickness.", "The moments are sizes, for each element's outermost atoms, however deep those lie. Each is within a sphere whose radius is about 0.4 of its atom's shortest bond, so a change in that bond at the face changes the value by that alone.", "The cut leaves half of one plane on each side, and a face that ends in a whole plane can have very different values.", "The slab is bare and stoichiometric. A learned potential (PET-OMat) chose its cut and starting positions, from which r²SCAN relaxed it. A reconstruction may have been missed, and no other thickness was tried.", "The remaining notes are on the crystal's structure and ground state.", "r²SCAN can give a metal moments that are too large, or that the real one lacks, and can choose the wrong order."], "caution": "The crystal's structure or ground state is in some doubt; see the notes after the results.", "structure": {"cell": {"a": 5.797, "c": 3.13}, "sites": [["Mo", "4g", 0.1775, 0.6775, 0], ["Fe", "2b", 0, 0, 0.5], ["B", "4h", 0.3889, 0.8889, 0.5]], "relaxed_in": "r²SCAN", "starting_structure": "a calculated one from the Materials Project", "slab": {"atoms": 80, "thickness_A": 11.6, "surface_cell": {"a": 6.26, "b": 11.59, "gamma": 90.0}}}, "values": {"surface_energy_J_per_m2": 3.3, "work_function_eV": 4.36, "tensile_surface_stress_averaged_over_directions_N_per_m": 2.7, "outer_atoms_move_out_from_slab_middle_A": {"Fe": -0.07}, "moment_within_spheres_of_topmost_atoms_μB": {"Fe": 3.04}, "their_moment_within_spheres_in_the_crystal_μB": {"Fe": 2.55}}, "ground_state": {"method": "r²SCAN", "program": "dft", "energy_above_hull_meV_per_atom": 0, "magnetic_order": "antiferromagnetic"}, "notes_on_the_results": {"notes": ["The cut breaks 22.0 Mo–B (2.32 Å), 22.0 Mo–Fe (2.65 Å), 16.5 Mo–Mo (2.91 to 3.02 Å), 11.0 Fe–B (2.34 Å) and 5.5 B–B (1.82 Å) bonds per nm², for the two new faces together.", "Another cut of this face gives 3.3 J/m², as the mean of its two sides.", "The remaining notes are on the crystal's structure and ground state.", "Learned potentials relaxed some other structures of this formula and put them higher, and DFT didn't calculate them, so one may still be lower."]}, "run_times": {"this_property": ["The learned potential PET-OMat, first guess at the structure, which DFT may not use (20 atoms): 10 s on 4 vCPUs (Intel Xeon).", "The learned potential PET-OMat, screening and relaxations of candidate slabs, 4 runs: from 34 s (at most 96 atoms, 1 face) to 2.1 min (at most 140 atoms, 5 faces) on 16 vCPUs, summing to 5.9 min.", "r²SCAN relaxation in a fixed cell, 5 runs (spin-polarised, cell with vacuum): from 2.2 min (60 atoms, 30 k-points, 5 steps) to 5.2 min (80 atoms, 24 k-points, 6 steps) on 16 vCPUs (AMD EPYC), summing to 17 min.", "r²SCAN single point, 9 runs (spin-polarised): from 51 s (20 atoms, 1,008 k-points) to 4.2 min (60 atoms, 70 k-points, cell with vacuum) on 16 vCPUs (AMD EPYC), summing to 19 min.", "Together these used 11 vCPU-hours.", "These runs were for 5 cuts of its faces together."]}}